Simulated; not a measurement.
{"formula": "Sc2O2S", "space_group": "P6_3/mmc", "property": "point defect", "of": {"defect": "S vacancy"}, "method": {"name": "HSE06 supercell at one k-point, with the atoms held where r²SCAN left them after a search in PBEsol, and corrected for its size", "program": "VASP 6.6.1, with our DFT code for the band gap and the permittivities, and pydefect 0.10.1 for the correction", "known_error": "Seven anion vacancies' levels were 0.5 eV from measured ones on average."}, "notes": ["Charges from +2 to 0 were calculated, in a supercell of 90 atoms whose images lie 10.6 Å apart. There, at one mean-value k-point, away from Γ, VASP relaxed five defect structures with PBEsol, and then, with r²SCAN, the best at each charge that the defect held. A relaxation stops, often at its first step in the second functional, once it is predicted to gain under 4 meV more in the first or 8 meV in the second, and that gain is counted. One that runs out of steps may have up to 50 meV left. The size correction (after Kumagai and Oba) uses a static permittivity of 15.2 to 19.6 by axis.", "The remaining notes are on the crystal's structure and ground state.", "The gap in r²SCAN is typically 20 to 30% too narrow, by our tests."], "caution": "Some of these results are doubtful; see the notes after them.", "structure": {"cell": {"a": 3.528, "c": 12.543}, "sites": [["Sc", "4f", "1/3", "2/3", 0.1065], ["O", "4f", "1/3", "2/3", 0.5652], ["S", "2b", 0, 0, 0.25]], "relaxed_in": "r²SCAN", "starting_structure": "a measured one from the Crystallography Open Database"}, "values": {"host_band_gap_eV": 3.18, "stable_charges": [2, 1, 0], "further_charges_may_be_stable": true, "transition_levels": [{"charges": "+2/+1", "above_valence_band_eV": 1.8, "below_conduction_band_eV": 1.39}, {"charges": "+1/0", "above_valence_band_eV": 2.41, "below_conduction_band_eV": 0.77}]}, "ground_state": {"method": "r²SCAN", "program": "our DFT code", "energy_above_hull_meV_per_atom": 0, "magnetic_order": "none"}, "notes_on_the_results": {"notes": ["VASP then ran HSE06 on three of the defect's structures and on the perfect cell, with the atoms held. Those are the states that were stable in r²SCAN or might become so, and the hybrid hasn't tested any other charge. The valence-band top is the perfect cell's highest level, moved by r²SCAN's step from its k-point to the true top, and the gap of 3.2 eV is HSE06's by our DFT code.", "As the Fermi level rises through the gap, the defect's charge goes from +2 to +1, then 0. (+2/+1) lies 1.80 eV above the valence-band top and 1.39 eV below the conduction-band bottom. (+1/0) lies 2.41 eV above the valence-band top and 0.77 eV below the conduction-band bottom. No negative state was found to be stable in the gap.", "Counting from the valence-band top, the study from r²SCAN's energies, in the same gap, has (+2/+1) at 1.66 eV; (+1/0) at 2.25 eV.", "At a charge of +2, its 6 nearest Sc (at first 2.72 Å away) move about 0.15 Å outwards, and its 6 nearest O (at first 3.09 Å away) move about 0.1 Å inwards. At a charge of +1, with one unpaired electron and 79% of the atoms' spin on six Sc, its 6 nearest Sc (at first 2.72 Å away) move about 0.05 Å outwards, and its 6 nearest O (at first 3.09 Å away) move about 0.05 Å inwards. At a charge of 0, its 6 nearest Sc (at first 2.72 Å away) move by under 0.05 Å on average, and its 6 nearest O (at first 3.09 Å away) move about 0.05 Å inwards.", "No run was made at a negative charge, since the search stops where PBEsol shows no level of the defect's own for more electrons, so such a state isn't ruled out.", "HSE06 often makes so wide a gap too narrow, by a few tenths of an eV or, in the widest, by over 2 eV, so levels may lie further from one edge or both than is given, and one just inside the true gap may be missed."]}, "run_times": {"this_property": ["Our DFT code, r²SCAN single point (10 atoms, 98 k-points): 7 s on 4 vCPUs (AMD EPYC).", "Our DFT code, HSE06 single point with band energies (10 atoms, 98 k-points, bands at 1 k-point): 37 s on 16 vCPUs (AMD EPYC).", "Our DFT code, r²SCAN single point with band energies (10 atoms, 192 k-points, bands at 4 k-points): 7 s on 4 vCPUs (AMD EPYC).", "Our DFT code, r²SCAN DFPT Γ-point phonons, permittivity and Born charges with their ground state (10 atoms, 98 k-points, further k-points of its own for the field's response): 21 s on 16 vCPUs (AMD EPYC).", "pydefect, finite-size charge corrections, 7 runs: 2 to 3 s each on 4 vCPUs, summing to 18 s.", "Its runs, timed or not, include those on the perfect crystal, and the semilocal search for the defect's structures."]}}